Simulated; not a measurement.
{"formula": "Tb3NTe3", "space_group": "P2_1/c", "property": "effective masses", "method": {"name": "r²SCAN+rVV10 without spin–orbit coupling or phonons, as the bare bands' conductivity masses, averaged over each edge's carriers at 300 K", "program": "Our DFT code and BoltzTraP2 26.3.1", "known_error": "We have no test with 4f electrons in the core, and in our tests against HSE06 with spin–orbit coupling, r²SCAN's mean masses were 8% off for the electrons of 12 semiconductors and 13% off for the holes of nine, which were mostly too light."}, "notes": ["A carrier's mass is the harmonic mean over directions.", "The distance to the next band is the least at one k-point, among the states within 0.1 eV of the edge.", "Spin–orbit coupling on its heavy atoms can change the masses markedly.", "Real 4f levels, which are left out, can lie within the gap, and then take the place of a band edge.", "The remaining notes are on the crystal's structure and ground state.", "Tb is calculated as trivalent, with its 4f electrons held in the core, so their moment and levels are left out. Its PAW file is pslibrary's, regenerated with an added f projector that was set by agreement with VASP.", "The gap in r²SCAN+rVV10 is typically 20 to 30% too narrow, by our tests.", "With spin–orbit coupling a gap in r²SCAN+rVV10 is usually too narrow, so it needn't be nearer the real one than the gap without.", "The ground state's values with spin–orbit coupling are our DFT code's without it, plus the changes that VASP finds in r²SCAN, since our DFT code can't add it with our PAW files that hold 4f electrons in the core."], "caution": "The crystal's structure or ground state is in some doubt; see the notes after the results.", "structure": {"cell": {"a": 8.1, "b": 11.951, "c": 8.635, "beta": 109.14}, "sites": [["Tb", "4e", 0.1023, 0.0228, 0.3605], ["Tb", "4e", 0.2683, 0.709, 0.1574], ["Tb", "4e", 0.3405, 0.0893, 0.7954], ["N", "4e", 0.1735, 0.5344, 0.1238], ["Te", "4e", 0.0075, 0.2339, 0.6863], ["Te", "4e", 0.2744, 0.5204, 0.583], ["Te", "4e", 0.4536, 0.189, 0.5152]], "relaxed_in": "r²SCAN+rVV10", "starting_structure": "a calculated one from the Materials Project"}, "values": {"electron_mass_mₑ": 1.1, "electron_masses_by_direction_mₑ": {"at 12° from the normal to the ab plane": 0.72, "at 12° from a": 1.3, "along b": 1.5}, "electron_density_of_states_mass_mₑ": 1.6, "effective_density_of_conduction_states_at_300_K_per_cm3": 4.9e+19, "conduction_bottom_at": "Γ", "distance_to_the_next_conduction_band_eV": 0.09, "hole_mass_mₑ": 0.45, "hole_masses_by_direction_mₑ": {"at 11° from [101]": 0.23, "at 7° from [10−1]": 0.76, "along b": 1.0}, "hole_density_of_states_mass_mₑ": 0.52, "effective_density_of_valence_states_at_300_K_per_cm3": 9.5e+18, "valence_top_at": "Γ", "distance_to_the_next_valence_band_eV": 0.23}, "ground_state": {"method": "r²SCAN+rVV10", "program": "our DFT code", "energy_above_hull_meV_per_atom": 0, "magnetic_order_without_4f_moments": "none"}, "notes_on_the_results": {"notes": ["The remaining notes are on the crystal's structure and ground state.", "Learned potentials relaxed some other structures of this formula and put them higher, and DFT didn't calculate them, so one may still be lower.", "The ground state's band edges weren't searched for again with spin–orbit coupling, so its gap with that may be too wide."]}, "run_times": {"this_property": ["Our DFT code, r²SCAN+rVV10 single point with band energies, 6 runs (28 atoms, 12 k-points): from 23 s (bands at 26 k-points) to 3.1 min (bands at 259 k-points) on 16 vCPUs (AMD EPYC), summing to 12 min.", "BoltzTraP2, band interpolation and Boltzmann transport (28 atoms, 7 bands, 633 irreducible k-points): 13 s on 4 vCPUs (AMD EPYC).", "Together these used 3.3 vCPU-hours."]}}